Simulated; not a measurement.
{"formula": "Ba2La3Ti3NbO15", "space_group": "P3c1", "property": "orbital make-up of the electronic states", "method": {"name": "r²SCAN, with Löwdin's projections of the states", "program": "our DFT code", "known_error": "In our tests on 61 crystals, our DFT code and VASP agreed within 0.05 eV on a centre and 1 point on a share nine times in ten, but another choice of orbitals often changes a share by 10 to 60% of itself, and typically moves a centre by 0.1 eV, or by 0.3 for an early metal's d and 0.7 for a metal's p."}, "notes": ["Our DFT code projects the states on free atoms' orbitals, made orthogonal by Löwdin's method, and our own script averages over energy, so counts and shares are approximate.", "A shell's centre is the mean energy of the middle 80% of its filled states, over all its element's atoms, and its marks are the means around their 10% and 90% points. Its count includes its share of the bonds, so a formally empty shell has one too.", "What a shell has below the lowest energy that is counted, as in the 2s bands of N, O and F, is left out, so its count can be short.", "Energies are from the valence-band top, and states are counted down to −12 eV, or −17 for Ba 5p. A shell may have gaps between its marks, so its centre is a mean and needn't be a level. Weight in a distant band can pull a mark far out, and the centre too.", "The shares of the highest filled and the lowest empty state are means over any states that are degenerate with them. Those within 0.3 eV can differ, since a flatter band nearby can outweigh that state.", "The rest of the states lies in shells that aren't named, such as most elements' outer s, or in no orbital, as between the atoms. Most metals' empty p shells aren't projected on, so their neighbours' counts and shares take in part of that weight.", "The empty d shell of Ba is projected on for the shares, and not for the counts.", "The d shells of Ba and La are wide enough to take in part of the neighbours' states, so their weight in the filled states can be too high.", "The f shell of La is empty in the free atom, so its count is mixed in from other states, and its weight in the filled states depends much on the projection.", "r²SCAN puts the empty f levels of La too low, so their share of the lowest empty states can be too high.", "These states are calculated without spin–orbit coupling, which would split Ba 5p.", "The remaining notes are on the crystal's structure and ground state.", "In a wide-gap oxide of Ti, V, Nb, Ta, Mo or W, the gap in r²SCAN is typically 0 to 15% below the measured edge of absorption, by our tests."], "structure": {"cell": {"a": 5.628, "c": 23.19}, "sites": [["Ba", "2a", 0, 0, 0], ["Ba", "2b", "1/3", "2/3", 0.0714], ["La", "2a", 0, 0, 0.1735], ["La", "2b", "1/3", "2/3", 0.3859], ["La", "2c", "2/3", "1/3", 0.2812], ["Ti", "2a", 0, 0, 0.3307], ["Ti", "2b", "1/3", "2/3", 0.2314], ["Ti", "2c", "2/3", "1/3", 0.1293], ["Nb", "2c", "2/3", "1/3", 0.4361], ["O", "6d", 0.0062, 0.4677, 0.4715], ["O", "6d", 0.1099, 0.3337, 0.2848], ["O", "6d", 0.3329, 0.1373, 0.0954], ["O", "6d", 0.3377, 0.1116, 0.8752], ["O", "6d", 0.4497, 0.0015, 0.6922]], "relaxed_in": "r²SCAN", "starting_structure": "a calculated one from the Materials Project"}, "values": {"filled_shells": {"Ba 5p": {"electrons_per_atom": 5.9, "centre_eV": -10.26, "lower_mark_eV": -10.7, "upper_mark_eV": -8.9}, "La 5d": {"electrons_per_atom": 1.1, "centre_eV": -2.52, "lower_mark_eV": -3.9, "upper_mark_eV": -0.8}, "La 4f": {"electrons_per_atom": 0.2, "centre_eV": -1.52, "lower_mark_eV": -3.3, "upper_mark_eV": -0.4}, "Ti 3d": {"electrons_per_atom": 2.0, "centre_eV": -2.77, "lower_mark_eV": -4.0, "upper_mark_eV": -1.2}, "Nb 4d": {"electrons_per_atom": 2.6, "centre_eV": -3.37, "lower_mark_eV": -4.2, "upper_mark_eV": -2.0}, "O 2p": {"electrons_per_atom": 4.9, "centre_eV": -1.88, "lower_mark_eV": -3.7, "upper_mark_eV": -0.4}}, "shares_within_0.3_eV_of_the_valence_band_top_percent": {"O 2p": 93, "La 5d": 2, "Ti 3d": 1, "Ba 5d": 1, "La 4f": 1, "the rest": 3}, "shares_within_0.3_eV_of_the_conduction_band_bottom_percent": {"Ti 3d": 77, "O 2p": 12, "Nb 4d": 3, "La 5d": 3, "La 4f": 3, "the rest": 2}, "shares_of_the_highest_filled_state_percent": {"O 2p": 97, "La 5d": 1, "the rest": 2}, "shares_of_the_lowest_empty_state_percent": {"Ti 3d": 77, "O 2p": 11, "Nb 4d": 4, "La 5d": 3, "Ba 5d": 1, "the rest": 4}}, "ground_state": {"method": "r²SCAN", "program": "our DFT code", "energy_above_hull_meV_per_atom": 7, "magnetic_order": "none"}, "notes_on_the_results": {"notes": ["The highest energy at which Ba 5p holds most of the states is −9.84 eV, and the next band begins 5.40 eV above that."]}, "run_times": {"this_property": ["Our DFT code, r²SCAN single point with density of states, 2 runs (48 atoms, 75 k-points, 432-point k-mesh for the density of states): 2.5 to 3.1 min each on 16 vCPUs (AMD EPYC).", "Of these, the runs added for the analysis of the shells (methods run: r²SCAN) used 39 vCPU-minutes.", "Of these, the runs added for the analysis of the band edges (methods run: r²SCAN) used 49 vCPU-minutes.", "A calculation may also rest on runs that weren't added for it."]}}